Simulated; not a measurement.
{"formula": "Lu2Ni2In", "space_group": "P4/mbm", "property": "electric field gradients and quadrupole couplings", "method": {"name": "r²SCAN", "program": "our DFT code", "known_error": "In our tests on 74 crystals, 83 quadrupole couplings of various elements lay typically 10% from the measured ones, and within 25% four times in five, though small ones can be far off."}, "notes": ["The gradients are for atoms at rest. Vzz is the tensor's principal value of largest size. A coupling is the size of eQVzz/h, for the isotope's tabulated quadrupole moment Q (Stone, IAEA, INDC(NDS)-0833, 2021).", "Spin–orbit coupling is left out, which can move the gradients at and beside Lu and In. In our tests it moved some heavy elements' by next to nothing, and Bi's in Bi₂Se₃ by over half.", "The gradient at Ni is less sure than the known error says. In our repeats of gradients over 0.3 × 10²¹ V/m² that passed our other checks, our DFT code's and VASP's sizes differed by over a quarter at 17 of 48 sites of Ni and 12 of 44 of Ir, against 4% of all others.", "The remaining notes are on the crystal's structure and ground state.", "A real form can lie above another if it is made at high pressure or temperature. DFT can also misrank two forms, as r²SCAN puts rutile above anatase, and hcp Co above bcc."], "caution": "Some of these results are doubtful; see the notes after them.", "structure": {"cell": {"a": 7.257, "c": 3.525}, "sites": [["Lu", "4g", 0.1744, 0.6744, 0], ["Ni", "4h", 0.3804, 0.8804, 0.5], ["In", "2b", 0, 0, 0.5]], "relaxed_in": "r²SCAN", "starting_structure": "a calculated one from the Materials Project"}, "values": {"sites": {"Lu": {"Vzz_1e21_V_per_m2": 11.6, "asymmetry": 0.21, "isotope": "175Lu", "quadrupole_coupling_size_MHz": 981, "highest_NQR_line_MHz": 209}, "Ni": {"Vzz_1e21_V_per_m2": 6.68, "asymmetry": 0.17, "isotope": "61Ni", "quadrupole_coupling_size_MHz": 26.2, "highest_NQR_line_MHz": 13.1}, "In": {"Vzz_1e21_V_per_m2": 10.7, "asymmetry": 0.0, "Vzz_axis": "along c", "isotope": "115In", "quadrupole_coupling_size_MHz": 200, "highest_NQR_line_MHz": 33.3}}}, "ground_state": {"method": "r²SCAN", "program": "our DFT code", "energy_above_hull_meV_per_atom": 28, "magnetic_order": "none"}, "notes_on_the_results": {"notes": ["By Löwdin's projections, In's p orbital along the axis of Vzz holds 0.72 electrons, and the two across it 0.90 each on average. These counts move charge from anions to cations, so they compare only between sites with like neighbours, and to about 0.03 electron. In our tests an imbalance of under 0.2 electron followed the gradient poorly.", "At Lu and Ni, a coarser mesh of k-points may change the gradient by up to a quarter, or by 0.04 × 10²¹ V/m² where it is small.", "The remaining notes are on the crystal's structure and ground state.", "The crystal lies 28 meV per atom above another structure of this formula, one from the Materials Project in space group Cmmm."]}, "run_times": {"this_property": ["Our DFT code, r²SCAN single point with electric field gradients (10 atoms, 2,048 k-points): 23 s on 16 vCPUs (AMD EPYC).", "Our DFT code, r²SCAN single point with electric field gradients (10 atoms, 1,000 k-points): 91 s on 4 vCPUs (Intel Xeon).", "Our DFT code, r²SCAN single point (10 atoms, 450 k-points): 66 s on 4 vCPUs (Intel Xeon).", "Together these used 17 vCPU-minutes."]}}